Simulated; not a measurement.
{"formula": "Pt2PdIn", "space_group": "P2_1/m", "property": "relaxed structure and formation energy", "method": {"name": "r²SCAN", "program": "our DFT code", "known_error": "On alloys and other crystals with few anions or none in our tests, it missed measured formation enthalpies by 0.05 eV per atom and volumes by 1.5% on average. Its competing phases and elements may have used any of our builds. Put on one zero, their energies agreed within 0.13 meV per atom in nine of ten, but about one magnetic run in fifty ended in another state."}, "notes": ["A learned potential took the relaxation's first steps, and DFT finished it. No distortion of lower symmetry was looked for, except any that an order of spins or orbitals brings, so the crystal may be unstable against one.", "The values with spin–orbit coupling rest on a further run, with no atom moved. All the others leave it out. In our tests on six compounds, our DFT code and VASP differed by 0.01 eV per atom on average in the coupling's effect on the formation energy.", "The hull is built from a list of measured and predicted phases of these elements, in the same method. Most of those were relaxed by a learned potential and then loosely by DFT, which in a few left the potential's cell as it was.", "In our tests the cohesive energies of 22 transition metals missed by 0.4 eV per atom on average, and a compound carries its elements' errors in proportion.", "The states at the Fermi level are averaged over about 0.1 eV.", "A label such as Pt1 counts that element's sites, in the structure's order.", "The formation energy is relative to fcc Pt, fcc Pd (ferromagnetic in r²SCAN, unlike the real metal; the moments lower that metal by about 10 meV per Pd atom) and tetragonal In."], "values": {"formation_energy_eV_per_atom": -0.406, "energy_above_hull_meV_per_atom": 50, "cohesive_energy_eV_per_atom": 4.87, "band_gap_eV": 0.0, "states_at_fermi_level_per_eV_per_atom": 0.38, "unenhanced_sommerfeld_coefficient_mJ_per_K2_per_mol_of_atoms": 0.9, "density_g_per_cm3": 15.64, "volume_Å3_per_atom": 16.23, "magnetic_order": "none", "formation_energy_with_spin_orbit_eV_per_atom": -0.383, "band_gap_with_spin_orbit_eV": 0.0, "states_at_fermi_level_with_spin_orbit_per_eV_per_atom": 0.41, "dimensions_of_bonding": 3, "is_polar": false, "nearest_neighbours_Å": {"Pd–In": 2.73, "Pt–Pt": 2.77}, "neighbours": {"Pt1": "6 Pt at 2.77 to 2.86 Å, 4 Pd (1 at 2.79, 2 at 2.86 and 1 at 2.87 Å) and 2 In at 2.82 Å [cuboctahedron]", "Pt2": "6 Pt at 2.77 to 3.02 Å, 4 In (2 at 2.77, 1 at 2.79 and 1 at 2.88 Å) and 2 Pd at 2.84 Å [cuboctahedron]", "Pd": "4 In (1 at 2.73, 2 at 2.75 and 1 at 2.87 Å), 6 Pt at 2.79 to 2.87 Å and 2 Pd at 3.02 Å [cuboctahedron]", "In": "4 Pd (1 at 2.73, 2 at 2.75 and 1 at 2.87 Å), 6 Pt at 2.77 to 2.88 Å and 2 In at 3.24 Å [cuboctahedron]"}, "lowest_mixture_of_other_formulas": [{"formula": "Pt3In", "space_group": "Pm-3m", "share_of_atoms": 0.667, "formation_energy_eV_per_atom": -0.433, "structure_is_from": "the Materials Project"}, {"formula": "Pd3In", "space_group": "I4/mmm", "share_of_atoms": 0.333, "formation_energy_eV_per_atom": -0.503, "structure_is_from": "the Materials Project"}], "energy_above_that_mixture_meV_per_atom": 50}, "structure": {"cell": {"a": 5.588, "b": 4.126, "c": 5.652, "beta": 95.02}, "sites": [["Pt", "2e", 0.1173, 0.25, 0.3822], ["Pt", "2e", 0.6209, 0.25, 0.3564], ["Pd", "2e", 0.1428, 0.25, 0.8778], ["In", "2e", 0.6535, 0.25, 0.8515]], "relaxed_in": "r²SCAN", "before_relaxation": {"source": "a calculated one from the Alexandria database", "space_group": "P2_1/m", "cell": {"a": 5.638, "b": 4.147, "c": 5.721, "beta": 95.15}, "sites": [["Pt", "2e", 0.1187, 0.25, 0.3847], ["Pt", "2e", 0.6223, 0.25, 0.3573], ["Pd", "2e", 0.1422, 0.25, 0.8788], ["In", "2e", 0.6526, 0.25, 0.8517]]}}, "notes_on_the_results": {"notes": ["Another structure of this formula, one from Alexandria in space group P4/mmm, lies 45 meV per atom below the crystal. That structure has a formation energy of −0.451 eV per atom and 16.1 Å³ per atom, and is listed with 4 atoms in its primitive cell. On its own mesh of k-points, that structure's gap is zero in r²SCAN.", "No lower state came from starting with parallel spins."]}, "run_times": {"relaxation_and_ground_state": ["The learned potential PET-MAD, first guess at the structure, which DFT may not use (8 atoms): 13 s on 4 vCPUs (AMD EPYC).", "Our DFT code, r²SCAN single point, 4 runs (8 atoms): from 8 s (72 k-points, spin-polarised) to 26 s (250 k-points, spin-polarised, light settings) on 4 vCPUs, summing to 62 s.", "Our DFT code, r²SCAN single point (8 atoms, 660 k-points): 13 s on 16 vCPUs (Intel Xeon).", "Our DFT code, r²SCAN relaxation, 2 runs (8 atoms): 13 s (300 k-points, 5 steps) and 23 s (660 k-points, 4 steps) on 16 vCPUs (Intel Xeon).", "Our DFT code, r²SCAN single point with band energies (8 atoms, 336 k-points, bands at 474 k-points): 8 s on 16 vCPUs (AMD EPYC).", "Our DFT code, r²SCAN single point with density of states (8 atoms, 160 k-points, 1,280-point k-mesh for the density of states): 12 s on 16 vCPUs (Intel Xeon).", "Our DFT code, r²SCAN+SOC single point with density of states (8 atoms, 160 k-points, 1,280-point k-mesh for the density of states): 25 s on 16 vCPUs (AMD EPYC).", "Together these used 30 vCPU-minutes."]}}